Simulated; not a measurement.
{"formula": "Hf6Zn6O", "space_group": "Fd-3m", "property": "optical response and colour of a metal", "method": {"name": "r²SCAN", "program": "dft", "known_error": "In our tests on 21 metals, its reflectance near 633 nm missed the measured one by 4 percentage points in the median, but by 19 to 28 in copper, TiN and AuAl₂, and in an earlier test by 38 in VN."}, "notes": ["The spectrum is that of independent particles, without local fields or spin–orbit coupling. The free electrons' damping isn't calculated, but taken as 0.1 eV. The transitions between bands are smeared by 0.1 eV, and their lifetimes, which would smooth peaks and dips, are left out.", "A reflectance is a flat surface's at normal incidence, and the colour is that of its mirror reflection in daylight. They and ε are means over polarisations. The film is free-standing and has that mean ε, and the sunlight is AM1.5G. The sphere is far smaller than the wavelength, and a value for a range is a mean over photon energy. The dip is the lowest clear local minimum from 390 to 750 nm, and its place is only rough.", "The lowest plasmon is taken as the first energy at which ε₁ rises through zero with an ε₂ under 2, or under 5 if that zero is sharp. The strongest peak of energy loss can lie far higher. Over 8 eV ε₁ often grazes zero, so the plasmon can be many eV wide, and another zero could have counted. Its energy hasn't been tested against measurement."], "structure": {"origin_choice": 2, "cell": {"a": 11.871}, "sites": [["Hf", "48f", 0.4311, 0.125, 0.125], ["Zn", "16c", 0, 0, 0], ["Zn", "32e", 0.2071, 0.2071, 0.2071], ["O", "8b", 0.375, 0.375, 0.375]], "relaxed_in": "r²SCAN", "starting_structure": "a guess, made by putting other elements into another crystal's structure, and relaxing or resizing it with learned potentials"}, "values": {"unscreened_plasma_energy_of_free_electrons_eV": 2.08, "lowest_plasmon_eV": 15.44, "interband_onset_eV": null, "reflectance_percent": {"450 nm": 51, "550 nm": 51, "633 nm": 53, "650 nm": 52}, "permittivity_at_633_nm": {"ε1": 3.8, "ε2": 23}, "dip_in_reflectance": {"wavelength_nm": 690, "reflectance_percent": 49}, "interband_ε2": {"0.5 eV": 66, "0.75 eV": 38, "1 eV": 36, "1.25 eV": 32, "1.5 eV": 22, "2 eV": 22, "3 eV": 12, "5 eV": 7.3}, "colour_CIELAB": {"L*": 77, "a*": 1, "b*": 1, "C*": 2}, "sunlight_absorbed_by_an_opaque_piece_percent": 44, "daylight_through_a_10_nm_film_percent": 23, "absorption_of_a_small_sphere_in_water_um2_per_um3": {"400 to 700 nm": 15, "700 to 1350 nm": 5.5}, "mean_interband_ε2_from_800_to_2500_nm": 37}, "ground_state": {"method": "r²SCAN", "program": "dft", "energy_above_hull_meV_per_atom": 0, "magnetic_order": "none"}, "notes_on_the_results": {"notes": ["The mean ε₁ first rises through zero at 0.80 eV, but with an ε₂ of 37 that is too damped to count as a plasmon. The lowest zero that is sharp, or has little loss, is the plasmon at 15.44 eV.", "Up to 8 eV, the mean ε₂ of the transitions between bands has a local peak of 9.0 at 6.9 eV. It is already over 1 at 0.3 eV, the lowest energy that is looked at, so no onset is given. A clear window, in which it stays under 1 just above the plasmon, is looked for only where the plasmon lies under 5 eV.", "The absorption of a small sphere of it in water has no strong, clear peak between 0.5 and 5 eV, but rises to 68 μm² per μm³ by 5 eV. The sphere's plasmon needs ε₁ near −3.5 and a small ε₂."]}, "run_times": {"this_property": ["r²SCAN single point with independent-particle optics (26 atoms, 6×6×6 k-mesh, 423 bands, k·p interpolation between the k-points): 4.0 min on 4 vCPUs (AMD EPYC)."]}}